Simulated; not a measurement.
{"step": "NHN* → N2* + H*", "face": "Cu(111)", "about": "Part of a network of reactions for the thermal atomic layer deposition of Cu on itself. The slab was cut from the crystal at rev-vdW-DF2's lattice (a = 3.608 Å), and is 6.2 Å thick, with its lowest 50% of atoms held. In rev-vdW-DF2's tests of this slab with Cl, CO and an adatom, a finer k-mesh than the energies' moved an energy of adsorption by up to 0.02 eV (1.4%), a wider cell (where the site was the same) by 0.03 eV (2.2%), and more held layers by 0.04 eV (3.0%), where the percentages are of those energies' mean size.", "method": "Plane-wave PAW DFT in our DFT code. rev-vdW-DF2 made the structures and vibrations, from starts that learned potentials proposed, and r²SCAN+rVV10, optB88-vdW and RPBE are single points on those structures. optB88-vdW is close kin to rev-vdW-DF2, so their agreement shows little, and RPBE has no dispersion, so it binds large fragments too weakly. A star marks what is adsorbed. Each fragment is alone in its cell on a clean face, where a film that grows is crowded and rough. Energies are electronic, with no zero-point energy unless they say so. The slab is Cu64, with its lowest 32 atoms held, in a cell of 0.90 nm² by 22.5 Å, with a dipole correction. Its k-mesh is 2×2 shifted for structures and 4×4 shifted for energies, which are extrapolated from a Gaussian smearing of 0.2 eV. Each energy had a search for lower electronic states. rev-vdW-DF2's also tested for a magnet, and the other methods have spin only where it found one. Wavenumbers are with the slab held still, so by the reduced mass the stretch of a bond to one of its atoms is too low, by up to about half where that atom is much the lighter. Reactants and products are each at their lowest found, and apart, from runs that aren't among those timed here. Atoms count as bonded within 1.22 times the sum of their covalent radii plus 0.1 Å, and hollows of different stacking aren't told apart.", "search": "The learned potential PET-MAD began 18 scans and 40 guesses with the bonds half made, and refined the lowest, which it also tried at 24 other places. Another learned potential climbed from 32 copies of the lowest tops. DFT tried 2 of the lowest paths, and a lower one may exist. Moves between sites and conformers are taken to be faster than the step. One calculator jumped between all these structures, which is the likely cause of any warning on its trajectory's energy.", "known_errors": ["Against 15 barriers of small molecules on Ru, Rh, Ir and NiAl, derived from measurements (three are those of functionals that match molecular beams, one of them RPBE), the mean absolute error was 0.41 eV (46% of the mean size) in rev-vdW-DF2, 0.50 (55%) in r²SCAN+rVV10, 0.35 (39%) in optB88-vdW and 0.16 (18%) in RPBE. On average rev-vdW-DF2 put the 7 from the gas 0.56 eV (77%) too low, the 5 splittings on the surface 0.29 eV (31%) too low and the 3 recombinations 0.28 eV (22%) too high. In rev-vdW-DF2, 29 differences between them of over 0.2 eV (0.87 on average) were 58% off, and 86% had the right sign. So rev-vdW-DF2 missed our pass mark (0.2 eV and 25%, with differences under 50% off and 85% right in sign). RPBE met it. Trends between faces are barely tested. No measured case had a halogen, a precursor or a large ligand, or was on Mo or a silicide.", "A random 162 steps were searched again on PET-MAD alone, about three times as hard and from another seed. In rev-vdW-DF2 its top was over 0.1 eV lower (about 14% of a typical barrier) in 24, and that much higher in 11. Only 10 of the lower ones were converged saddles that lead to the products, and those were at most 0.5 eV lower.", "As a test of the program alone, VASP made r²SCAN+rVV10 single points on the same structures for 1099 steps of smaller fragments without spin. Its barriers differed from our DFT code's by a mean 0.004 eV (0.6% of their mean size), and by at most 0.03."], "outcome": "The top is a saddle that was converged on DFT's forces, with a negative curvature along its mode. DFT relaxations from its two sides gave the structures before and after it. Those could stop at 0.05 eV/Å, so either may be a shelf and no true minimum. The saddle's mode hardly changes the reacting N–H distance, so it's mainly another motion, such as a turn, a slide or an approach to the slab.", "top_above_the_reactants_eV": {"rev-vdW-DF2": 0.45, "r²SCAN+rVV10": 0.45, "optB88-vdW": 0.43, "RPBE": 0.35, "range": "0.10 eV, 24% of their mean size (0.02 eV without RPBE)"}, "reaction_energy_eV": {"rev-vdW-DF2": -1.45, "r²SCAN+rVV10": -1.49, "optB88-vdW": -1.5, "RPBE": -1.84, "range": "0.39 eV, 25% of their mean size (0.05 eV without RPBE)", "signs": "agree"}, "rates": {"about": "By transition-state theory, at kT/h over the highest in free energy of the top and the two sides, with no tunnelling, diffusion or count of equivalent paths. Where two fragments meet, a constant is per site, and is to be multiplied by both coverages. The adsorbate's atoms vibrate harmonically on a rigid slab, with imaginary modes and those under 50 cm⁻¹ raised to that, which understates the entropy of what is loosely bound.", "°C": [200, 300, 400], "forward": {"rev-vdW-DF2_zero_point_change_to_the_top_eV": -0.06, "rev-vdW-DF2_prefactor_over_the_top_at_300_°C_per_s": "3.3e+13", "log10_rate_constant_per_s": {"rev-vdW-DF2": [9.3, 10.1, 10.6], "r²SCAN+rVV10": [9.3, 10.1, 10.6], "optB88-vdW": [9.4, 10.2, 10.7], "RPBE": [10.3, 10.9, 11.4], "range": [1.0, 0.8, 0.8], "range_without_RPBE": [0.1, 0.1, 0.1]}}, "backward": {"rev-vdW-DF2_zero_point_change_to_the_top_eV": 0.08, "rev-vdW-DF2_prefactor_over_the_top_at_300_°C_per_s": "1.4e+11", "log10_rate_constant_per_s": {"rev-vdW-DF2": [-9.9, -6.2, -3.7], "r²SCAN+rVV10": [-10.3, -6.6, -4.0], "optB88-vdW": [-10.3, -6.5, -3.9], "RPBE": [-13.0, -8.8, -5.9], "range": [3.1, 2.6, 2.2], "range_without_RPBE": [0.4, 0.4, 0.3]}}}, "in_rev-vdW-DF2": {"apart": {"NHN*": "N to 2 Cu", "H*": "H to 3 Cu", "N2*": "no bond to the slab"}, "along_the_path": {"before": {"eV_against_the_top_on_the_structures_mesh": -0.46, "parting_N2–H3_Å": 1.05, "bonded": "N to 2 Cu"}, "top": {"eV_against_the_top_on_the_structures_mesh": 0.0, "parting_N2–H3_Å": 1.06, "bonded": "N to 1 Cu"}, "after": {"eV_against_the_top_on_the_structures_mesh": -1.83, "parting_N2–H3_Å": 3.75, "bonded": "N to 1 Cu; H to 3 Cu"}}, "at_the_top": {"bonds_to_the_slab_Å": {"N1–Cu(s)": [1.86]}, "own_bonds_Å": {"N1–N2": 1.19, "N2–H3": 1.06}, "bader_charge_e": -0.21, "bader_charges_e": {"N1": -0.29, "N2": -0.27, "H3": 0.36}, "work_function_eV": {"clean": 5.02, "with_it": 4.79}, "d_band_centre_of_the_bonded_atoms_when_clean_eV": -2.44, "moment_of_the_cell_μB": 0.49, "largest_move_of_a_slab_atom_Å": 0.13, "wavenumbers_cm-1": "145i 34 35 171 295 368 1129 1698 2788", "structure_Å": "N1 0.00 0.00 1.93; N2 0.36 0.48 2.95; H3 0.95 1.36 2.91; Cu(s) -0.30 -0.36 0.13"}}, "run_times": ["a search for a fragment's poses with the learned potential PET-MAD (67 atoms): 105 s on 16 vCPUs (AMD EPYC).", "a search for a step's saddles with the learned potential PET-MAD (67 atoms): 1,063 s on 16 vCPUs (AMD EPYC).", "rev-vdW-DF2 search for a saddle and its ends in our DFT code, with the learned potential PET-MAD choosing the steps, 2 runs (67 atoms): 446 to 988 s each on 16 vCPUs (Intel Xeon).", "rev-vdW-DF2 relaxation of a slab in our DFT code (64 atoms): 33 s on 16 vCPUs (AMD EPYC).", "rev-vdW-DF2 single point on a slab in our DFT code, with a search for lower electronic states, 3 runs (64 to 67 atoms): 61 to 696 s each on 16 vCPUs (AMD EPYC, Intel Xeon).", "r²SCAN+rVV10 single point on a slab in our DFT code, with a search for lower electronic states (64 atoms): 156 s on 16 vCPUs (AMD EPYC).", "optB88-vdW single point on a slab in our DFT code, with a search for lower electronic states (64 atoms): 51 s on 16 vCPUs (AMD EPYC).", "RPBE single point on a slab in our DFT code, with a search for lower electronic states (64 atoms): 42 s on 16 vCPUs (AMD EPYC).", "searches for saddles and their ends with a learned potential, and not DFT (67 atoms): 24 s on one shared H100.", "r²SCAN+rVV10 single point on a slab in our DFT code, with a search for lower electronic states (67 atoms): 281 s on 32 vCPUs (AMD EPYC).", "optB88-vdW single point on a slab in our DFT code, with a search for lower electronic states (67 atoms): 495 s on 32 vCPUs (Intel Xeon).", "RPBE single point on a slab in our DFT code, with a search for lower electronic states (67 atoms): 166 s on 32 vCPUs (AMD EPYC).", "rev-vdW-DF2 force constants of an adsorbate by finite differences in our DFT code (67 atoms): 360 s on 16 vCPUs (AMD EPYC)."]}